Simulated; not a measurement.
{"formula": "MgPd2Al5", "space_group": "Immm", "property": "plasma frequency and Fermi velocity", "method": {"name": "r²SCAN", "program": "The DFT code and BoltzTraP2 26.3.1", "known_error": "In our tests on 28 metals, its plasma frequencies missed the measured ones by 13% in the median and were mostly too high, most of all in the magnets Fe and FeSn, at 1.7 and 2.6 times the measured."}, "notes": ["BoltzTraP2 interpolated the bands from 662 irreducible k-points. The sums over the Fermi surface are at 300 K, without spin–orbit coupling. The plasma frequency is Drude's, unscreened. All electrons are taken to have one mean free path λ, which isn't calculated. Correlations that make electrons heavier are left out."], "caution": "The crystal's structure or ground state is in some doubt; see the notes after the results.", "values": {"plasma_frequency_eV": 5.61, "rms_fermi_velocity_1e5_m_per_s": 7.66, "resistivity_times_mean_free_path_1e-16_ohm_m2": 12.8, "lowest_plasma_frequency_eV": 4.88, "highest_plasma_frequency_eV": 6.34, "resistivity_times_mean_free_path_along_best_axis_1e-16_ohm_m2": 10.1, "resistivity_times_mean_free_path_along_worst_axis_1e-16_ohm_m2": 16.4}, "structure": {"cell": {"a": 3.815, "b": 7.935, "c": 9.038}, "sites": [["Mg", "2a", 0, 0, 0], ["Pd", "4j", 0.5, 0, 0.2291], ["Al", "2d", 0.5, 0, 0.5], ["Al", "8l", 0, 0.1846, 0.3444]], "relaxed_in": "r²SCAN", "starting_structure": "a calculated one from the Alexandria database"}, "ground_state": {"method": "r²SCAN", "program": "dft", "energy_above_hull_meV_per_atom": 71, "magnetic_order": "none"}, "notes_on_the_results": {"notes": ["The plasma frequency is 6.34 eV along a, 5.51 along c and 4.88 along b, with a root mean square of 5.61. On their own k-mesh, these sums have 0.35 states per eV and atom at the Fermi level.", "The resistivity times λ is 10.1 × 10⁻¹⁶ Ω m² along a, 13.3 along c and 16.4 along b, with a harmonic mean of 12.8.", "The remaining notes are on the crystal's structure and ground state.", "Started from a learned potential's guess instead, DFT relaxes the crystal into another form, with space group Immm and 16.21 Å³ per atom, which is 8 meV per atom lower, and which the energy above the hull doesn't count."]}, "run_times": {"this_property": ["r²SCAN single point with band energies (8 atoms, 375 k-points, bands at 106 k-points): 12 s on 4 vCPUs (AMD EPYC).", "r²SCAN single point with band energies, 4 runs (8 atoms, 375 k-points): from 6 s (bands at 320 k-points) to 9 s (bands at 662 k-points) on 16 vCPUs (AMD EPYC), summing to 31 s.", "BoltzTraP2, band interpolation and Boltzmann transport, 3 runs (8 atoms): from 11 s (5 bands, 106 irreducible k-points) to 14 s (6 bands, 283 irreducible k-points) on 4 vCPUs (AMD EPYC), summing to 38 s.", "Together these used 12 vCPU-minutes."]}}